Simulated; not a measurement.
{"formula": "TlAgBaCl6", "space_group": "P312", "property": "band gap", "method": {"name": "HSE06, without phonons or spin–orbit coupling, but for the values that name the coupling", "program": "dft", "known_error": "In our tests on 80 compounds of Cu or Ag, HSE06 missed the measured gap by 0.35 eV on average, and was usually too narrow."}, "notes": ["HSE06's band edges were sought on its k-mesh, at points where the ground state's bands lie at or near their edges, and where its own levels pointed to a narrower gap. So a place that symmetry doesn't fix is usually taken from those bands, and is only rough.", "The change that spin–orbit coupling makes to the gap is from HSE06 made self-consistent with it.", "In our tests on five halides of Tl or Pb, HSE06's gap with the coupling was 0.4 to 1.0 eV narrower than the measured one.", "Coordinates of k are in the reciprocal axes of the conventional cell."], "structure": {"cell": {"a": 6.88, "c": 6.513}, "sites": [["Tl", "1a", 0, 0, 0], ["Ag", "1c", "1/3", "2/3", 0], ["Ba", "1f", "2/3", "1/3", 0.5], ["Cl", "6l", 0.0268, 0.3208, 0.7677]], "relaxed_in": "r²SCAN+rVV10", "starting_structure": "a calculated one from the Alexandria database"}, "values": {"band_gap_eV": 2.4, "gap_type": "indirect", "valence_top_at": "near k = (0.66, −0.33, 0.16)", "conduction_bottom_at": "Γ", "least_direct_gap_eV": 2.56, "least_direct_gap_at": "Γ", "band_gap_with_spin_orbit_eV": 2.4, "least_direct_gap_with_spin_orbit_eV": 2.55}, "ground_state": {"method": "r²SCAN+rVV10", "program": "dft", "energy_above_hull_meV_per_atom": 51, "band_gap_eV": 1.37, "band_gap_with_spin_orbit_eV": 1.36, "magnetic_order": "none"}, "notes_on_the_results": {"notes": ["The remaining notes are on the crystal's structure and ground state.", "The crystal's relaxation began in space group C2 with 9 atoms in the primitive cell, and ended within 0.03 Å of the higher symmetry of space group P312."]}, "run_times": {"this_property": ["HSE06 single point with band energies, 2 runs (9 atoms): 20 s (3×3×3 k-mesh, bands at 1 k-point) and 27 s (4×4×4 k-mesh, bands at 4 k-points) on 16 vCPUs.", "HSE06+SOC single point with band energies (9 atoms, 3×3×3 k-mesh, bands at 1 k-point): 79 s on 16 vCPUs (Intel Xeon).", "Together these used 34 vCPU-minutes."]}}